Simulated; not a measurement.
{"formula": "Cs4CdF6", "space_group": "R-3c", "property": "refractive index and optical absorption", "method": {"name": "r²SCAN by independent particles, moved to HSE06's gap, without excitons, local fields, phonons or spin–orbit coupling", "program": "dft", "known_error": "In our tests on 54 crystals with direct gaps over 1.2 eV, it missed the refractive index measured below the gap by 3% on average, while Abbe numbers were about a quarter too high, and absorption near the edge was often only half the measured."}, "notes": ["The onsets rest on HSE06's gap, which is too narrow in such halides, and leave out excitons, which lower a real edge and so take back part of that error. In our tests on five, that gap lay from 1.5 eV under the measured edge of absorption to 0.3 above it.", "The remaining notes are on the crystal's structure and ground state.", "The gap of a halide in r²SCAN is typically 25 to 35% too narrow, by our tests."], "values": {"refractive_index_at_long_wavelengths": 1.53, "electronic_permittivity": 2.34, "refractive_index_at_589_nm": 1.54, "birefringence_at_long_wavelengths": 0.001, "birefringence_at_589_nm": 0.002, "abbe_number": 75, "onset_of_direct_absorption_at_1_per_μm_eV": 7.16, "onset_above_band_gap_eV": 0.43, "onset_of_direct_absorption_at_10_per_μm_eV": 7.98, "direct_absorption_at_589_nm_per_μm": 0, "efficiency_of_an_ideal_solar_cell_0.5_μm_thick_by_direct_absorption_percent": 0.0}, "structure": {"cell": {"a": 11.187, "c": 14.222}, "sites": [["Cs", "6a", 0, 0, 0.25], ["Cs", "18e", 0.3638, 0, 0.25], ["Cd", "6b", 0, 0, 0], ["F", "36f", 0.0192, 0.1733, 0.408]], "relaxed_in": "r²SCAN", "starting_structure": "a calculated one from the Alexandria database"}, "ground_state": {"method": "r²SCAN", "program": "dft", "energy_above_hull_meV_per_atom": 10, "magnetic_order": "none"}, "notes_on_the_results": {"notes": ["Every transition is moved up by 1.18 eV, which makes the least direct gap 6.73 eV, as in HSE06. That is also its band gap.", "The transition across r²SCAN's least direct gap, at Γ, is forbidden or nearly so: its Kane energy 2|p|²/m is under 0.01 eV. The first transition at that point whose mean Kane energy is 1 eV or more lies 0.31 eV higher.", "Direct absorption that is under 1 per μm, but can still matter in a thick piece, begins at the least direct gap of 6.73 eV.", "Some polarisation reaches 1 per μm at 7.06 eV, and at 7.27 eV all of them do, a spread of 0.21 eV. By axis, it is first reached at 7.27 eV across c and 7.06 eV along c.", "Up to 14 eV, the mean ε₂, smoothed by 0.1 eV, has peaks of 1.0 at 8.6 eV, 1.5 at 9.7 eV and 1.7 at 11.3 eV."]}, "run_times": {"this_property": ["HSE06 single point with band energies (22 atoms, 3×3×3 k-mesh, bands at 3 k-points): 66 s on 16 vCPUs (Intel Xeon).", "r²SCAN single point with independent-particle optics (22 atoms, 32 k-points, 201 bands, k·p interpolation between the k-points): 2.0 min on 4 vCPUs (Intel Xeon).", "r²SCAN single point with independent-particle optics (22 atoms, 32 k-points, 1 k-point for the optics, 61 empty bands): 28 s on 4 vCPUs (Intel Xeon).", "Together these used 27 vCPU-minutes."]}}